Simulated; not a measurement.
{"property": "core-level binding energies and their shifts (XPS)", "surface": "bare W(110)", "species": "F2 (fluorine), after a reaction on the surface. It is split into 2 × F (bonded to the surface's W). Within the adsorbate 1 F–F bond opened.", "structure_from": "r²SCAN+rVV10 in our DFT code relaxed it, after a search with a learned potential. That search was for the whole adsorbate and met this product on the way, so other products may lie lower, and the barrier to it wasn't calculated. In that functional it lies at -8.39 eV from the clean slab and the free adsorbate.", "series": ["Core levels of the products of the adsorption of the halogens on bare W(110), changing the halogen", "Core levels of the products of the adsorption of fluorinating gases on bare W(110), changing the gas", "Core levels of the products of the adsorption of F2 on the close-packed faces of bare metals, changing the metal", "Core levels of the products of the adsorption of F2 on the metals, nitrides and oxides that meet in selective deposition, changing the surface"], "slab": "The slab was cut from the bulk crystal, with 4 atomic layers. The lowest 2 are held at the bulk's places. Here its cell has 64 W and 2 F in all, on 1.13 nm², which makes 0.88 of the added species per nm².", "definition": "A binding energy is the energy that takes one electron out of that atom's core shell, with the other electrons relaxed and the nuclei held, as in the main line of an X-ray photoelectron spectrum (XPS). It counts from the Fermi level. For a shift from a gas, the clean face's work function is added. A shift is this line less the other, so that a positive one is a higher binding energy. Its initial-state part is the change in the depth of the shell's Kohn–Sham level without a hole, and its final-state part is the rest, which is negative where the hole is better screened. Satellites, multiplets and vibrations are left out.", "method": "Plane-wave PAW DFT in VASP 6.6.1, in r²SCAN, RPBE and PBEsol, all on that one structure, with a cutoff of 450 eV, real-space projectors, Gaussian smearing of 0.15 eV, a Γ-centred 3×3 mesh, and the Coulomb kernel cut off across the vacuum. The PAW files are W_sv_GW and F. Each energy is the difference of two self-consistent total energies, with and without the hole (ΔSCF). The hole is spherical and has no spin, and the rest of the core is frozen. The runs have no spin. The electron goes to the Fermi level. Our own classical correction, for a charge and its mirror image with the calculated dipole, takes out the repulsion of the hole's periodic images. Charges are Bader's, from critic2, and count the hole's own. They're only a rough guide to a shift, since a hole makes its atom's basin swell, and the border between two atoms of one element moves easily. So a species' gain of Bader electrons overstates what the hole draws from the slab, most of all where its atom is bonded to the surface. A bond here is a distance within about 0.4 Å of the sum of two covalent radii.", "scale": "The calculation gives only differences, so each functional is made to match one measured line of each element, which no shift depends on: F 1s at 694.31 eV in HF gas (as given by Beach, 1985); W 4f7/2 at 31.4 eV from the Fermi level in tungsten (as given by the X-Ray Data Booklet).", "known_errors": "Our lab check was on faces of metals, clean and with atoms or small molecules. r²SCAN missed 19 measured shifts of the substrate's own top atoms by 0.07 eV on average, or 20% of their mean size (RPBE by 0.06 eV and PBEsol by 0.06 eV), and by 0.1 at most, and had the right sign in 15 of the 15 of 0.2 eV or more. It missed 34 binding energies by 0.20 eV on average, or 0.05% (RPBE by 0.26 eV and PBEsol by 0.27 eV), and by 0.7 at most. In a change of those from one species or surface to another it missed by 0.29 eV, or 23% of the changes' mean size. That met our own marks. It had no case like this one, with such a species on this sort of substrate, so these values' errors may be larger. On the molecules by which we chose the PAW files, r²SCAN's shifts differed on average from those of all-electron PySCF, whose whole core relaxes, by 0.03 eV for F (3%; 8 molecules; 0.01 eV in the final-state part alone) and 0.07 eV for W (1%; 4 molecules; 0.03 eV in the final-state part alone). In tests on Al, Cu or Ru, a line moved by 0.02 eV on average and 0.07 at most with the holes twice as far apart, at the same coverage (6 holes, in PBEsol); by 0.01 eV on average and 0.02 at most with a finer k-mesh (6 holes, in PBEsol); by 0.04 eV on average and 0.14 at most with a cutoff of 600 eV and exact projectors (6 holes, in r²SCAN). At the top of a tall species the holes' distance moved one by 0.11 eV. No thicker slab of a metal was tested. No shift of a surface species from a free molecule was checked against measurements, and such a one also has the error of the face's vacuum level. The lines are for this coverage, and include the field of the species in the other cells. In three PBEsol tests outside metals, a quarter of the coverage moved a line by 0.14 to 0.37 eV, or 14 to 27% of the species' change to the vacuum level. A line also depends on its structure: bonds 0.02 Å shorter moved one molecule's Hf 4f by 0.22 eV.", "substrate": {"about": "Its own lines are of a hole in a supercell of 64 atoms of the bulk crystal, at the slab's calculated lattice. The scales' crystals have lattices of their own, so even a pure metal's line can differ a little from the one that sets its scale.", "binding_energy_eV": {"W 4f7/2": {"r²SCAN": 31.39, "RPBE": 31.39, "PBEsol": 31.39}}, "clean_face's_work_function_eV": {"r²SCAN": 4.92, "RPBE": 4.68, "PBEsol": 4.92}, "work_function_with_the_species_in_r²SCAN_eV": 4.96}, "lines": [{"line": "F 1s", "atom": "F1", "which_is": "F, bonded to 2 W of the surface", "atoms_like_it_with_itself": 2, "bond_lengths_ang": {"surface W": [2.11, 2.12]}, "height_over_the_clean_face's_outermost_heavy_atom_ang": 1.6, "binding_energy_eV": {"r²SCAN": 684.38, "RPBE": 684.38, "PBEsol": 684.49}, "shifts": [{"from": "free F2's F bonded to F", "eV": {"r²SCAN": -7.45, "RPBE": -7.61, "PBEsol": -7.43}, "initial-state_part_in_r²SCAN_eV": -2.51, "final-state_part_in_r²SCAN_eV": -4.94}], "in_r²SCAN": {"bader_charge_without_and_with_the_hole_e": [-0.72, -0.06], "species'_gain_of_bader_electrons_with_the_hole": 0.36, "correction_for_the_hole's_images_already_included_eV": -0.01}}, {"line": "W 4f7/2", "atom": "W2", "which_is": "surface W bonded to 10 W, and to F of the species", "atoms_like_it_with_itself": 4, "bond_lengths_ang": {"W": "2.68 to 3.20", "species F": [2.12]}, "height_over_the_clean_face's_outermost_heavy_atom_ang": 0.1, "binding_energy_eV": {"r²SCAN": 31.43, "RPBE": 31.43, "PBEsol": 31.44}, "shifts": [{"from": "the substrate's own line", "eV": {"r²SCAN": 0.03, "RPBE": 0.04, "PBEsol": 0.05}, "initial-state_part_in_r²SCAN_eV": 0.27, "final-state_part_in_r²SCAN_eV": -0.24}], "in_r²SCAN": {"bader_charge_without_and_with_the_hole_e": [0.26, -0.29], "correction_for_the_hole's_images_already_included_eV": 0.0}}], "agreement_of_the_functionals": {"shifts_whose_sign_they_agree_on": 1, "shifts_whose_sign_they_disagree_on": 0, "other_shifts_within_0.1_eV_of_zero_in_one_or_more": 1, "their_mean_span": "0.09 eV, or 3% of the shifts' mean size"}, "clean_face's_top_atoms'_binding_energies_in_r²SCAN_eV": ["W bonded to 10 W, 0.0 Å deep: 31.16", "W bonded to 14 W, 2.2 Å deep: 31.40"], "structure": {"about": "In Å, with z along the outward normal. The atoms with lines are numbered, and the rest of the species and the slab's nearest atoms follow.", "cell_ang": [[10.951, 0.0, 0.0], [-3.65, 10.325, 0.0], [0.0, 0.0, 19.0]], "atoms": ["F1 0.00 0.00 0.00", "W2 -0.57 1.31 -1.57", "F 2.59 0.04 0.00", "W 2.27 1.39 -1.60", "W 0.33 -1.34 -1.60", "W 3.17 -1.26 -1.57", "W -3.24 1.29 -1.64", "W -1.43 0.03 -3.79", "W -1.42 3.88 -1.63", "W 0.39 2.60 -3.78", "W -2.34 2.60 -3.80", "W 1.30 0.03 -3.75", "W 1.31 3.90 -1.64", "W -2.41 -1.30 -1.67", "W -5.94 1.35 -1.67"]}, "run_times": ["the ground state of a slab in VASP, in PBEsol and then RPBE and then r²SCAN (66 atoms): 4,748 s on 16 vCPUs (AMD EPYC).", "a core hole of a slab in VASP, in PBEsol and then RPBE and then r²SCAN, 2 runs (66 atoms): 5,746 to 7,394 s each on 16 vCPUs (AMD EPYC)."]}